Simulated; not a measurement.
{"formula": "KMgMnCl6", "space_group": "C2/c", "property": "lattice thermal conductivity", "of": {"temperature_K": 300}, "method": {"name": "the phonons' Boltzmann equation with three-phonon, four-phonon and isotope scattering but none by spins, and wave-like tunnelling between branches, on forces from r²SCAN+U+rVV10", "program": "The DFT code, phono3py 4.13 and FourPhonon 1.3, with our own scripts for the force constants", "known_error": "In our test of r²SCAN near 300 K on 7 crystals with such strongly damped phonons, it was typically a factor of 1.4 from the measured value, and mostly too low. None of those was a metal or a magnet, or held hydrogen."}, "notes": ["The crystal is taken as perfectly ordered, and any mixing of its elements on one kind of site, as in a solid solution, would usually lower the conductivity, and greatly if their masses differ widely.", "The conductivity is a mean over directions, for the perfect lattice as it is at 0 K, whether or not that survives to this temperature.", "The force constants were fitted to the forces in 78 randomly displaced supercells, with Born charges found by perturbation theory with PBEsol+U, on the crystal as relaxed in that, with a U of 3.9 eV on Mn.", "The forces are those of the ferromagnetic state that was calculated, at 0 K. Heat that the spins carry is left out, and so is their scattering of phonons. That scattering would lower the lattice's part, above all where the spins are disordered. In our test at 300 K, MnF₂, MnO and MnTe, and NiO and Fe₂O₃ with a U, came out at 0.7 to 1.4 times their measured conductivities, but Cr₂O₃ at 3.4 times.", "The strongest bonds set the cubic forces' share, which says little of a loosely held atom.", "The carriers' medians are weighted by the heat that each mode carries, and that of the free path needn't be the product of the other two. These medians follow whichever modes still carry the heat, so more scattering can raise them.", "The carriers' speed along a direction is only its part that way, and the figures that name no direction are of the mean.", "Branches are counted from the lowest at each wavevector.", "The phonons' mesh has 450 wavevectors, and a listed mode's share of the heat is that of all its equivalent wavevectors together. The modes nearest Γ also stand for the longer waves that the mesh misses, so their shares, and those of the lowest frequencies, depend on the mesh.", "Tunnelling between branches is in the conductivity, and is left out of the shares of the heat and of the medians.", "An element's sites are numbered in the order in which the structure lists them.", "The heat capacity and the diffusivity too are the vibrations' alone.", "Wavevectors q are in the reciprocal axes of the conventional cell. After ≡ comes the shortest equivalent one.", "The remaining notes are on the crystal's structure and ground state.", "In our tests on five chlorides and bromides, the gap in r²SCAN with a U was up to 1.5 eV too narrow.", "r²SCAN+U+rVV10 can choose the wrong magnetic order, or give one to a crystal that really has none."], "caution": "Some of these results are doubtful; see the notes after them.", "values": {"conductivity_W_per_m_K": 0.85, "conductivity_by_axis_W_per_m_K": {"a": 1.1, "b": 0.9, "c": 0.53}, "isotopically_pure_conductivity_W_per_m_K": 0.85, "conductivity_in_100_nm_grains_W_per_m_K": 0.79, "conductivity_by_axis_within_one_100_nm_grain_W_per_m_K": {"a": 1.0, "b": 0.86, "c": 0.48}, "frequency_below_which_heat_is_carried_in_100_nm_grains_cm-1": {"50%": 39, "90%": 137}, "percent_of_heat_by_the_lowest_three_branches_in_100_nm_grains": 49, "lattice_thermal_diffusivity_mm2_per_s": 0.58, "isochoric_heat_capacity_MJ_per_m3_K": 1.47, "heat_carriers": {"median_free_path_nm": 4.5, "median_speed_km_per_s": 1.9, "median_lifetime_ps": 2.5, "percent_of_heat_capacity_that_carries_half_the_heat": 1.8}, "heat_carriers_along_the_best_direction": {"median_speed_km_per_s": 1.5, "median_lifetime_ps": 2.6, "percent_of_heat_capacity_that_carries_half_the_heat": 1.0}, "heat_carriers_along_the_worst_direction": {"median_speed_km_per_s": 1.1, "median_lifetime_ps": 3.1, "percent_of_heat_capacity_that_carries_half_the_heat": 0.77}, "frequency_below_which_heat_is_carried_cm-1": {"50%": 36, "90%": 125}, "percent_of_heat_by_frequency_cm-1": {"0 to 20": 21, "20 to 40": 35, "40 to 60": 18, "60 to 80": 9, "80 to 100": 6, "100 to 120": 2, "120 to 140": 2, "140 to 160": 2, "160 to 180": 1, "180 to 200": 1, "over 200": 4}, "percent_of_heat_by_branch": {"1": 13, "2": 20, "3": 20, "4": 7, "5": 7, "6": 9, "7 to 54": 24}, "modes_that_carry_the_most_heat": [{"branch": 3, "at": "q = (1/9, 0, 0)", "equivalent_wavevectors": 2, "frequency_cm-1": 26, "speed_km_per_s": 4.5, "lifetime_ps": 12, "percent_of_heat": 3.4}, {"branch": 2, "at": "q = (1/9, 0, 0)", "equivalent_wavevectors": 2, "frequency_cm-1": 13, "speed_km_per_s": 2.5, "lifetime_ps": 32, "percent_of_heat": 2.6}, {"branch": 2, "at": "q = (0, 1/5, 1/5)", "equivalent_wavevectors": 4, "frequency_cm-1": 16, "speed_km_per_s": 2.6, "lifetime_ps": 13, "percent_of_heat": 2.0}, {"branch": 2, "at": "q = (1/9, 1/5, 0)", "equivalent_wavevectors": 4, "frequency_cm-1": 22, "speed_km_per_s": 2.8, "lifetime_ps": 11, "percent_of_heat": 2.0}, {"branch": 3, "at": "q = (0, 0, 1/5)", "equivalent_wavevectors": 2, "frequency_cm-1": 14, "speed_km_per_s": 2.8, "lifetime_ps": 21, "percent_of_heat": 1.7}, {"branch": 3, "at": "q = (0, 1/5, 0)", "equivalent_wavevectors": 2, "frequency_cm-1": 28, "speed_km_per_s": 4.4, "lifetime_ps": 5.7, "percent_of_heat": 1.7}, {"branch": 2, "at": "q = (1/9, 1/5, −1/5)", "equivalent_wavevectors": 4, "frequency_cm-1": 19, "speed_km_per_s": 2.5, "lifetime_ps": 11, "percent_of_heat": 1.4}, {"branch": 2, "at": "q = (0, 0, 1/5)", "equivalent_wavevectors": 2, "frequency_cm-1": 11, "speed_km_per_s": 2.5, "lifetime_ps": 20, "percent_of_heat": 1.4}], "heat_capacity_weighted_anharmonic_linewidth_percent_of_frequency": 6.6, "cubic_forces_at_classical_thermal_displacements_percent_of_harmonic": 23, "four_phonon_percent_of_heat_carrying_phonons_scattering": 15, "tunnelling_percent_of_conductivity": 36}, "structure": {"cell": {"a": 6.53, "b": 10.664, "c": 13.592, "beta": 92.51}, "sites": [["K", "4a", 0, 0, 0], ["Mg", "4e", 0, 0.3248, 0.25], ["Mn", "4e", 0, 0.6685, 0.25], ["Cl", "8f", 0.1278, 0.4905, 0.8516], ["Cl", "8f", 0.1758, 0.1829, 0.8471], ["Cl", "8f", 0.1889, 0.1852, 0.3596]], "relaxed_in": "r²SCAN+U+rVV10 (U = 1.7 eV on Mn)", "starting_structure": "a calculated one from the Alexandria database"}, "ground_state": {"method": "r²SCAN+U+rVV10", "program": "dft", "energy_above_hull_meV_per_atom": 35, "magnetic_order": "ferromagnetic", "kind_of_order_is_decided_in_this_method": false}, "notes_on_the_results": {"notes": ["The conductivity would be 12% higher without four-phonon scattering, and unchanged in the relaxation-time approximation.", "Our own correction for the longest sound waves, which phono3py's mesh samples poorly, gives 7% of the conductivity.", "The grains' walls are taken to scatter every phonon. The conductivity in grains includes 0.31 W/(m K) of tunnelling, which was calculated again with the walls' scattering added to the modes' widths. The values by axis within one grain include tunnelling.", "Tunnelling isn't calculated again for the mean values without four-phonon scattering and with one isotope of each element, but is held at 0.31 W/(m K).", "By the fitted force constants, the lowest optical mode at Γ is 35 cm⁻¹, moving the atoms mostly along b, with 74% of its kinetic energy on Cl (26% on Cl1 and 25% on Cl2) and 19% on Mn; and the lowest mode of the waves that double the cell, at the zone-boundary point q = (1, 0, 0) ≡ (0, 1, 0), is 13 cm⁻¹, with 65% of its kinetic energy on Cl (31% on Cl3 and 30% on Cl2), 18% on K and 11% on Mn. Under 40 cm⁻¹ the fit can be off by tens of cm⁻¹, and can hide a weak instability. A mode can be low because its atoms are heavy, so these shares needn't show which atom is held most loosely.", "At 300 K its phonons are strongly damped. Heat then also shifts their frequencies, which is left out, and can change the value by a third or more.", "In its harmonic spectrum, by frozen waves, a mode at Γ or on the zone's boundary is too soft, beside the calculation's noise, to be sure of its frequency or that it's real.", "The remaining notes are on the crystal's structure and ground state.", "The crystal's relaxation began in space group P-31c with 18 atoms in the primitive cell, and didn't keep that symmetry.", "The magnetic order is undecided, since the lowest states are too close to rank with confidence.", "The gap depends on the order: in r²SCAN+U+rVV10 and on the same k-points, another state, with opposed spins and no net moment, has a gap that is 0.05 eV wider."]}, "run_times": {"this_property": ["Drawing of randomly displaced supercells: 1 s on 4 vCPUs (AMD EPYC).", "r²SCAN+U+rVV10 single point, 82 runs (spin-polarised): from 14 s (54 atoms, 6 k-points) to 3.9 min (90 atoms, 6 k-points) on 16 vCPUs, summing to 71 min.", "PBEsol+U single point, 4 runs (18 atoms, spin-polarised): from 7 s (12 k-points, light settings) to 35 s (24 k-points) on 4 vCPUs, summing to 68 s.", "PBEsol+U single point, 2 runs (18 atoms, 96 k-points, spin-polarised): 9 to 16 s each on 16 vCPUs.", "PBEsol+U search for the lowest filling of the orbitals, 2 runs (18 atoms, 9 k-points, spin-polarised, light settings): 9 to 15 s each on 4 vCPUs (AMD EPYC).", "PBEsol+U relaxation (18 atoms, 48 k-points, spin-polarised, 8 steps): 29 s on 16 vCPUs (AMD EPYC).", "PBEsol+U single point with band energies, 3 runs (18 atoms, 96 k-points, spin-polarised): from 23 s (bands at 97 k-points) to 44 s (bands at 9 k-points) on 16 vCPUs, summing to 97 s.", "PBEsol+U DFPT permittivity and Born charges with their ground state (18 atoms, 96 k-points, further k-points of its own for the field's response, spin-polarised): 1.7 min on 16 vCPUs (AMD EPYC).", "phono3py and FourPhonon, phonon Boltzmann transport with three-phonon scattering and randomly sampled four-phonon processes, after a fit of force constants to given forces (18 atoms, 450 three-phonon q-points): 5.8 min on 16 vCPUs (AMD EPYC).", "Together these used 22 vCPU-hours."]}}